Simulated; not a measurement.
{"formula": "PtSi3As2", "space_group": "P1", "property": "point defect", "of": {"defect": "Te on As's site", "site": ["As", "1a", 0.4394, 0.6853, 0.3144]}, "method": {"name": "HSE06 supercell at one k-point, with the atoms held where r²SCAN left them after a search in PBEsol, and corrected for its size", "program": "VASP 6.6.1, with our DFT code for the band gap and the permittivities, and pydefect 0.10.1 for the correction"}, "notes": ["Only the nearest neighbours are listed, so longer bonds may be left out.", "A shallow level's depth isn't the hybrid's own, since the model takes its mass and permittivity from the study in r²SCAN."], "caution": "Some of these results are doubtful; see the notes after them.", "structure": {"cell": {"a": 4.981, "b": 5.672, "c": 8.334, "alpha": 91.86, "beta": 93.25, "gamma": 108.06}, "sites": [["Pt", "1a", 0, 0, 0], ["Pt", "1a", 0.1417, 0.277, 0.428], ["Si", "1a", 0.1945, 0.7468, 0.8361], ["Si", "1a", 0.3239, 0.0518, 0.2341], ["Si", "1a", 0.4845, 0.312, 0.6563], ["Si", "1a", 0.7251, 0.6182, 0.102], ["Si", "1a", 0.8125, 0.2491, 0.1872], ["Si", "1a", 0.8188, 0.9044, 0.5021], ["As", "1a", 0.3373, 0.4081, 0.9124], ["As", "1a", 0.4394, 0.6853, 0.3144], ["As", "1a", 0.6402, 0.9866, 0.7515], ["As", "1a", 0.9402, 0.5613, 0.5942]], "relaxed_in": "r²SCAN", "starting_structure": "a calculated one from the Alexandria database"}, "values": {"host_band_gap_eV": 0.76, "stable_charges": [1, 0], "further_charges_may_be_stable": true, "transition_levels": [{"charges": "+1/0", "above_valence_band_eV": 0.76, "below_conduction_band_eV": 0.0, "kind": "shallow donor"}]}, "ground_state": {"method": "r²SCAN", "program": "our DFT code", "energy_above_hull_meV_per_atom": 0, "magnetic_order": "none"}, "notes_on_the_results": {"notes": ["Charges from +1 to −1 were calculated, in a supercell of 48 atoms whose images lie 10.0 Å apart. There, at one mean-value k-point, away from Γ, VASP relaxed twelve defect structures with PBEsol, and then, with r²SCAN, the best at each charge that the defect held. A relaxation stops, often at its first step in the second functional, once it is predicted to gain under 4 meV more in the first or 8 meV in the second, and that gain is counted. One that runs out of steps may have up to 50 meV left. The size correction (after Kumagai and Oba) uses a static permittivity of 19 to 22 by axis. Of three sites it is on the one that is lowest at a charge of +1, by 0.15 and 0.25 eV in PBEsol. Its other charges were started only there, and on another site its levels may differ. Of the four sites that As has, only three were calculated.", "VASP then ran HSE06 on two of the defect's structures and on the perfect cell, with the atoms held. Those are the states that were stable in r²SCAN or might become so, and the hybrid hasn't tested any other charge. The valence-band top is the perfect cell's highest level, moved by r²SCAN's step from its k-point to the true top, and the gap of 0.8 eV is HSE06's by our DFT code. These values leave out spin–orbit coupling, which hardly changes the ground state's gap.", "As the Fermi level rises through the gap, the defect's charge goes from +1 to 0. (+1/0) is shallow: no deeper state of its electron was found, and a hydrogen-like model with a calculated band mass of 0.24 free-electron masses binds it by under 0.01 eV. No negative state was found to be stable in the gap.", "Counting from the valence-band top, the study from r²SCAN's energies, in the same gap, has (+1/0) shallow, under 0.01 eV from the conduction-band bottom by a hydrogen-like model.", "At a charge of +1, it has 3 Si at 2.58 to 2.62 Å and 1 Pt at 2.67 Å, where As had 3 Si at 2.38 to 2.43 Å and 1 Pt at 2.58 Å.", "In HSE06 some of the charge is in a band at a charge of 0, so that state is left out.", "This method can miss carriers that trap themselves on low-spin Co in its oxides, so it may miss one on Pt here, and a shallow level may in truth be deep. At a charge of −1 the extra electrons spread widely from each of the search's usual starting structures that settled in PBEsol, whose conduction band lies too low. So four distorted starting structures were relaxed again at a k-point where that band lies 0.28 eV higher. None gave a settled structure with those electrons localised in the gap. A DX centre isn't ruled out.", "These further numbers aren't settled. A state at a charge of 0 isn't counted, since some of the charge is in a band. If it is counted, then by HSE06's own states, at +1 and 0, (+1/0) lies 0.27 eV inside the conduction band. The energy of so spread an electron depends on the cell. At its one k-point, the perfect crystal's lowest empty level lies 0.59 eV above the conduction-band bottom, and the electron gains up to 0.15 eV by exchange with itself.", "The remaining notes are on the crystal's structure and ground state.", "At its size, the gap in r²SCAN is typically 20 to 40% too narrow, by our tests, and can be under half the real one."], "on_the_method": {"known_error": "Twenty donors' levels were 0.13 eV from measured ones on average, but the eight deeper than 0.1 eV were 0.3 off and the worst 1.2."}}, "run_times": {"this_property": ["Our DFT code, r²SCAN single point (12 atoms, 48 k-points): 9 s on 4 vCPUs (AMD EPYC).", "Our DFT code, HSE06 single point with band energies (12 atoms, 80 k-points, bands at 9 k-points): 7.0 min on 16 vCPUs (Intel Xeon).", "Our DFT code, r²SCAN single point with band energies (12 atoms, 90 k-points, bands at 4 k-points): 41 s on 4 vCPUs (Intel Xeon).", "Our DFT code, r²SCAN DFPT Γ-point phonons, permittivity and Born charges with their ground state (12 atoms, 120 k-points, further k-points of its own for the field's response): 4.0 min on 16 vCPUs (AMD EPYC).", "pydefect, finite-size charge corrections, 12 runs: 2 to 3 s each on 4 vCPUs (AMD EPYC), summing to 28 s.", "Its runs, timed or not, include those on the perfect crystal, and the semilocal search for the defect's structures."]}}